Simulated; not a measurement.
{"formula": "K5SbO4F2", "space_group": "Amm2", "property": "band gap", "method": {"name": "HSE06, without phonons or spin–orbit coupling, but for the values that name the coupling", "program": "dft", "known_error": "In our tests on crystals other than halides to which it gave 4 to 6 eV, HSE06 missed 14 measured band gaps by 0.4 eV on average, nearly always too narrow, and 28 edges of absorption by as much, either way."}, "notes": ["The change that spin–orbit coupling makes to the gap is from HSE06 made self-consistent with it."], "structure": {"cell": {"a": 7.67, "b": 10.046, "c": 6.266}, "sites": [["K", "2a", 0, 0, 0], ["K", "8f", 0.2565, 0.186, 0.4917], ["Sb", "2b", 0.5, 0, 0.0019], ["O", "4c", 0.3016, 0, 0.1798], ["O", "4e", 0.5, 0.1511, 0.8222], ["F", "4d", 0, 0.207, 0.7585]], "relaxed_in": "r²SCAN", "starting_structure": "a calculated one from the Alexandria database"}, "values": {"band_gap_eV": 4.82, "gap_type": "direct", "valence_top_at": "Γ", "conduction_bottom_at": "Γ", "least_direct_gap_eV": 4.82, "band_gap_with_spin_orbit_eV": 4.83, "least_direct_gap_with_spin_orbit_eV": 4.83}, "ground_state": {"method": "r²SCAN", "program": "dft", "energy_above_hull_meV_per_atom": 30, "band_gap_eV": 3.68, "band_gap_with_spin_orbit_eV": 3.69, "magnetic_order": "none"}, "run_times": {"this_property": ["HSE06 single point with band energies (12 atoms, 24 k-points, bands at 2 k-points): 26 s on 16 vCPUs (Intel Xeon).", "HSE06 single point (12 atoms, 3×3×3 k-mesh): 11 s on 16 vCPUs (Intel Xeon).", "HSE06+SOC single point (12 atoms, 3×3×3 k-mesh): 1.9 min on 16 vCPUs (Intel Xeon).", "Together these used 41 vCPU-minutes."]}}